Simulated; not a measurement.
{"formula": "AuIn2", "space_group": "Fm-3m", "property": "relaxed structure and ground state", "method": {"name": "r²SCAN+rVV10", "program": "dft", "spin_orbit_shift_from": {"band gap": "r²SCAN+rVV10+SOC", "formation energy": "r²SCAN+rVV10+SOC"}, "in_general": "The crystal is relaxed with density functional theory in a plane-wave PAW code, using r²SCAN+rVV10, with spin. That is r²SCAN, a meta-GGA functional, with the nonlocal rVV10 term for dispersion forces. DFT starts from a learned potential's guess (PET-MAD or PET-OMat) where that lies near the starting structure, and from the starting structure too where the guess goes far. A few collinear magnetic orders are tried wherever a moment survives, and the relaxation keeps the starting symmetry unless such an order lowers it. All this is at 0 K, for perfectly ordered crystals, without zero-point energy, spin–orbit coupling or a Hubbard U."}, "structure": {"cell": {"a": 6.526}, "sites": [["Au", "4a", 0, 0, 0], ["In", "8c", 0.25, 0.25, 0.25]], "relaxed_in": "r²SCAN+rVV10", "starting_structure": "a measured one from the Crystallography Open Database", "before_relaxation": {"space_group": "Fm-3m", "cell": {"a": 6.502}, "sites": [["Au", "4a", 0, 0, 0], ["In", "8c", 0.25, 0.25, 0.25]]}}, "values": {"volume_Å3_per_atom": 23.16, "density_g_per_cm3": 10.2, "formation_energy_eV_per_atom": -0.295, "cohesive_energy_eV_per_atom": 3.33, "band_gap_eV": 0.0, "formation_energy_with_spin_orbit_eV_per_atom": -0.314, "band_gap_with_spin_orbit_eV": 0.0, "magnetic_order": "none"}, "measured": ["Measured at an unlisted temperature: a = 6.502 Å (Wyckoff, Crystal Structures, volume 1, 1963; COD 9009001). The relaxed volume is 1.1% larger."], "notes_on_the_results": {"notes": ["Relaxed AuIn₂: space group Fm-3m, 3 atoms in the primitive cell, 23.16 Å³ per atom, 10.20 g/cm³", "Neighbours: Au has 8 In at 2.83 Å [cube]. In has 4 Au at 2.83 Å and 6 In at 3.26 Å.", "Formation energy: −0.295 eV per atom, from fcc Au (space group Fm-3m) and fcc In (space group Fm-3m).", "Magnetism: no moments. No lower state came from starting with parallel spins.", "Band gap (r²SCAN+rVV10): none, so it is a metal. The density of states at the Fermi level, averaged over about 0.1 eV, is 0.32 per eV per atom.", "In r²SCAN+rVV10 it is a metal with spin–orbit coupling and without it. The coupling lowers the density of states at the Fermi level by 0.01 per eV per atom, to 0.31.", "In r²SCAN+rVV10 the coupling lowers the formation energy by 0.019 eV per atom, to −0.314."]}, "run_times": {"this_calculation": ["r²SCAN+rVV10 single point, 4 runs (3 atoms): from 2 s (8×8×8 k-mesh, light settings) to 5 s (8×8×8 k-mesh, spin-polarised, light settings) on 4 vCPUs (AMD EPYC), summing to 14 s.", "r²SCAN+rVV10 relaxation, 2 runs (3 atoms): 8 s (8×8×8 k-mesh, 4 steps) and 18 s (15×15×15 k-mesh, 5 steps) on 4 vCPUs (AMD EPYC).", "r²SCAN+rVV10 single point with band energies (3 atoms, 9×9×9 k-mesh, bands at 108 k-points): 3 s on 4 vCPUs (AMD EPYC).", "r²SCAN+rVV10 single point with density of states (3 atoms, 2,000 k-points): 4 s on 4 vCPUs (AMD EPYC).", "r²SCAN+rVV10+SOC single point with density of states (3 atoms, 2,000 k-points): 8 s on 16 vCPUs (AMD EPYC).", "Together these used 5.3 vCPU-minutes."]}}